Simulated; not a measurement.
{"formula": "Np2PuO6", "space_group": "Immm", "property": "altermagnetism and spin splitting", "method": {"name": "r²SCAN+U (U = 1 eV on Np and 1 eV on Pu)", "program": "dft", "known_error": "Its classing of a given order agreed with a second analysis for all 137 antiferromagnets in our tests, so it is as sure as the calculated order and structure."}, "notes": ["These values belong to the calculated collinear order, which may well not be the real one, and another order would have others.", "The values leave out spin–orbit coupling.", "The remaining notes are on the crystal's structure and ground state.", "The moments on neptunium and plutonium are the spins alone, without the orbital moment, which opposes the spin and is usually as large or larger. The real moments on neptunium and plutonium, and their order, may be quite different, or they may vanish.", "r²SCAN+U can choose the wrong magnetic order, or give one to a crystal that really has none."], "caution": "The crystal's structure or ground state is in some doubt; see the notes after the results.", "structure": {"cell": {"a": 3.831, "b": 5.433, "c": 11.536}, "sites": [["Np", "4i", 0, 0, 0.3334], ["Pu", "2a", 0, 0, 0], ["O", "4h", 0, 0.2519, 0.5], ["O", "8l", 0, 0.2507, 0.1665]], "relaxed_in": "r²SCAN+U (U = 1 eV on Np and 1 eV on Pu)", "starting_structure": "a calculated one from the Alexandria database"}, "values": {"is_altermagnet": false, "largest_spin_moment_within_a_sphere_μB": 3.66}, "ground_state": {"method": "r²SCAN+U", "program": "dft", "energy_above_hull_meV_per_atom": 2, "magnetic_order": "antiferromagnetic"}, "notes_on_the_results": {"notes": ["In the calculated order, spins are opposed in 3/7 of the Np–Np pairs at 3.84 Å and in 2/5 of the Np–Pu pairs at 3.84 Å. The real crystal's pattern can be another.", "It isn't an altermagnet, since a translation takes one spin's atoms to the other's, which makes the two spins' bands the same at every k-point. None of the orders that were searched is one.", "The remaining notes are on the crystal's structure and ground state.", "An order of the f orbitals strains the crystal by up to 0.3% and shifts atoms by up to 0.02 Å, which is averaged out in the structure that is given."]}}